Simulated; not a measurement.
{"formula": "MoSeS", "space_group": "P-6m2", "property": "point defect", "of": {"defect": "S vacancy"}, "method": {"name": "r²SCAN+rVV10 supercell at one k-point, searched from several starting structures in PBEsol, corrected for its size, and set against HSE06's band edges", "program": "VASP 6.6.1, with our DFT code for the band edges and the permittivity, and pydefect 0.10.1 for the correction", "known_error": "Seven anion vacancies' levels were 0.6 eV from measured ones on average; formation energies were 0.5 eV off for Schottky and Frenkel pairs, nearly all in halides, and a like calculation of neutral oxygen vacancies was 0.8 eV off."}, "notes": ["Charges from +2 to −2 were calculated, in a supercell of 54 atoms whose images lie 9.7 Å apart. There, at one mean-value k-point, away from Γ, VASP relaxed ten defect structures with PBEsol, and then, with r²SCAN+rVV10, the best at each charge that the defect held. A relaxation stops, often at its first step in the second functional, once it is predicted to gain under 4 meV more in the first or 8 meV in the second, and that gain is counted. One that runs out of steps may have up to 50 meV left. The size correction (after Kumagai and Oba) uses a static permittivity of 6.4 to 15.8 by axis."], "caution": "Some of these results are doubtful; see the notes after them.", "structure": {"cell": {"a": 3.237, "c": 12.766}, "sites": [["Mo", "1a", 0, 0, 0], ["Mo", "1d", "1/3", "2/3", 0.5], ["Se", "2g", 0, 0, 0.3683], ["S", "2h", "1/3", "2/3", 0.1204]], "relaxed_in": "r²SCAN+rVV10", "starting_structure": "a calculated one from the Alexandria database"}, "values": {"host_band_gap_eV": 0.99, "stable_charges": [0, -1], "transition_levels": [{"charges": "0/-1", "above_valence_band_eV": 0.77, "below_conduction_band_eV": 0.22}], "formation_energy_with_fermi_level_at_valence_band_top_eV": {"0": 1.9, "-1": 2.67, "-2": 4.06}, "formation_energy_with_fermi_level_in_mid_gap_eV": 1.9, "growth_for_these_energies": {"favours_the_defect": "most", "chemical_potentials_from_elements_at_0_K_eV": {"S": -1.49}, "in_equilibrium_with": ["the phases into which the crystal would decompose, in its place", "elemental Mo", "solid MoS₂ from the Materials Project"]}, "opposite_growth": {"chemical_potentials_from_elements_at_0_K_eV": {"S": -0.35}, "in_equilibrium_with": ["the phases into which the crystal would decompose, in its place", "elemental Se", "solid MoS₂ from the Materials Project", "solid Mo₃Se₄S₂ from our own calculations"], "adds_to_formation_energy_eV": 1.13}, "unpaired_electrons": {"0": 0, "-1": 1}, "capture_of_a_carrier": {"charge_before": -1, "captures": "hole", "zero_phonon_line_eV": 0.77, "relaxation_energy_eV": 0.07, "mean_phonon_energy_meV": null, "huang_rhys_factor": null, "classical_barrier_to_nonradiative_capture_eV": null, "emission_peak_if_radiative_eV": 0.7, "emission_width_at_300_K_eV": 0.14}}, "ground_state": {"method": "r²SCAN+rVV10", "program": "our DFT code", "energy_above_hull_meV_per_atom": 13, "magnetic_order": "none"}, "notes_on_the_results": {"notes": ["Aligned by the mean electrostatic potential, HSE06's valence-band top lies 0.25 eV below r²SCAN+rVV10's, and its conduction-band bottom 0.06 eV above r²SCAN+rVV10's, whose gap is 0.67 eV with the supercell's settings. Unless it is said below, a deep level stays put while those edges move, so its depth changes by that edge's shift.", "At a charge of 0, its 3 nearest Mo (at first 2.42 Å away) move by under 0.05 Å on average. At a charge of −1, with one unpaired electron and 59% of the atoms' spin on one Mo, its 3 nearest Mo (at first 2.42 Å away) move by under 0.05 Å on average.", "These energies put the crystal 13 meV per atom above its competing phases of other formulas, which is within the functional's error, so it is taken as level with them, which narrows the chemical potentials' range or fixes them.", "At a charge of −1 the defect can capture a hole from the valence-band top, which frees 0.77 eV. The atoms then move, by 1.1 amu^½ Å in mass-weighted distance, and give 0.07 eV to phonons, so the emission peaks at 0.70 eV. They relax too little within the cell for the phonons' energy to be told from noise, but by a classical estimate the band is 0.14 eV wide at half its height at 300 K. As it came, that energy is 27 meV, for a Huang–Rhys factor of 2.5, which is only for information. The two states' parabolas cross 1.8 eV up, which is the classical barrier to capture without light. Any error in HSE06's gap passes into these energies. With so little relaxation the barrier can't be told from noise either. In our tests in GaN, this method's emission peaks were 0.15 to 0.9 eV too low.", "The remaining notes are on the crystal's structure and ground state.", "At its size, the gap in r²SCAN+rVV10 is typically 20 to 40% too narrow, by our tests, and can be under half the real one."]}, "run_times": {"this_property": ["Our DFT code, r²SCAN single point, 2 runs (6 atoms): 5 s (98 k-points) and 7 s (432 k-points) on 4 vCPUs (AMD EPYC).", "Our DFT code, r²SCAN single point with band energies, 3 runs (6 atoms): from 6 s (300 k-points, bands at 13 k-points) to 13 s (300 k-points, bands at 124 k-points) on 4 vCPUs (AMD EPYC), summing to 30 s.", "Our DFT code, HSE06 single point with band energies (6 atoms, 243 k-points, bands at 2 k-points): 40 s on 16 vCPUs (AMD EPYC).", "Our DFT code, HSE06 single point (6 atoms, 243 k-points): 28 s on 16 vCPUs (AMD EPYC).", "Our DFT code, r²SCAN DFPT Γ-point phonons, permittivity and Born charges with their ground state (6 atoms, 300 k-points, further k-points of its own for the field's response): 24 s on 16 vCPUs (AMD EPYC).", "pydefect, finite-size charge corrections, 11 runs: 2 to 3 s each on 4 vCPUs, summing to 27 s.", "Its runs, timed or not, include those on the perfect crystal, and any on an element, but not those behind its hull of competing phases."]}}